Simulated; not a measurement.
{"formula": "CsSmSiS4", "space_group": "P2_12_12_1", "property": "surface energy and band edges", "of": {"face": "(0 0 1)", "termination": "Cs, with S at 1.07 Å beneath it as cut"}, "method": {"name": "r²SCAN+rVV10 on a slab, with HSE06 for the band edges that are marked so", "program": "our DFT code", "known_error": "In our tests on ten faces, ionisation energies were on average 0.4 eV off in HSE06 and 0.8 in r²SCAN, and up to 1.1 and 1.7 too low (MgO), and seven faces' affinities 0.3 and 0.4 eV off on average, and up to 0.9 and 1.2; the surface energy is untested."}, "notes": ["The cut breaks 18.7 Cs–S (3.59 to 4.18 Å) bonds per nm², for the two new faces together.", "The band edges leave out the 4f levels of Sm, which may really lie in the gap and set the ionisation energy or the affinity.", "The slab is bare and stoichiometric. A learned potential (PET-OMat) chose its cut and starting positions, from which r²SCAN+rVV10 relaxed it, with its middle held. A reconstruction may have been missed.", "The remaining notes are on the crystal's structure and ground state.", "Sm is calculated as trivalent, with its 4f electrons held in the core, so their moment and levels are left out. Its PAW file is pslibrary's, regenerated with an added f projector that was set by agreement with VASP.", "Sm's empty 4f level may really lie below the conduction band, and narrow the gap.", "The gap in r²SCAN+rVV10 is usually too narrow, unless a real 4f level lies inside it."], "structure": {"cell": {"a": 6.378, "b": 6.708, "c": 17.629}, "sites": [["Cs", "4a", -0.0032, 0.0098, 0.0325], ["Sm", "4a", 0.2069, 0.5164, 0.728], ["Si", "4a", 0.2109, 0.0182, 0.3353], ["S", "4a", 0.0517, 0.5147, 0.0933], ["S", "4a", 0.0698, 0.7489, 0.8564], ["S", "4a", 0.1061, 0.246, 0.8482], ["S", "4a", 0.1181, 0.0651, 0.221]], "relaxed_in": "r²SCAN+rVV10", "starting_structure": "a measured one from the Crystallography Open Database", "slab": {"atoms": 56, "thickness_A": 35.3, "surface_cell": {"a": 6.38, "b": 6.71, "gamma": 90.0}}}, "values": {"surface_energy_J_per_m2": 0.25, "ionisation_energy_eV": 4.05, "electron_affinity_eV": 0.89, "ionisation_energy_hse06_eV": 4.44, "electron_affinity_hse06_eV": 0.62, "gap_at_face_eV": 3.16, "tensile_surface_stress_averaged_over_directions_N_per_m": 0.1, "outer_atoms_move_out_from_slab_middle_A": {"Cs": -0.18}}, "ground_state": {"method": "r²SCAN+rVV10", "program": "our DFT code", "energy_above_hull_meV_per_atom": 0, "magnetic_order_without_4f_moments": "none"}, "run_times": {"this_property": ["The learned potential PET-OMat, first guess at the structure, which DFT may not use (28 atoms): 7 s on 4 vCPUs (Intel Xeon).", "The learned potential PET-OMat, screening and relaxations of candidate slabs, 4 runs: from 1.9 min (at most 128 atoms, 1 face) to 9.3 min (at most 128 atoms, 14 faces) on 16 vCPUs (AMD EPYC), summing to 18 min.", "Our DFT code, r²SCAN+rVV10 relaxation in a fixed cell (28 atoms, 9 k-points, cell with vacuum, 4 steps): 66 s on 4 vCPUs (Intel Xeon 6975P-C).", "Our DFT code, r²SCAN+rVV10 relaxation in a fixed cell, 6 runs (cell with vacuum): from 25 s (56 atoms, 9 k-points, 2 steps) to 1.7 min (84 atoms, 3 k-points, 6 steps) on 16 vCPUs, summing to 6.0 min.", "Our DFT code, r²SCAN+rVV10 single point, 3 runs (28 atoms): from 32 s (4 k-points, cell with vacuum) to 73 s (12 k-points, cell with vacuum) on 4 vCPUs (Intel Xeon), summing to 2.5 min.", "Our DFT code, r²SCAN+rVV10 single point, 9 runs: from 24 s (28 atoms, 32 k-points) to 2.3 min (84 atoms, 8 k-points, cell with vacuum) on 16 vCPUs (Intel Xeon), summing to 9.8 min.", "Our DFT code, r²SCAN+rVV10 single point with band energies, 3 runs (cell with vacuum): from 1.7 min (56 atoms, 12 k-points, bands at 16 k-points) to 2.9 min (84 atoms, 8 k-points, bands at 10 k-points) on 16 vCPUs (Intel Xeon), summing to 7.4 min.", "Our DFT code, r²SCAN+rVV10 single point with band energies, 2 runs (28 atoms, bands at 1 k-point): 29 s (8 k-points) and 38 s (12 k-points) on 4 vCPUs (Intel Xeon).", "Our DFT code, HSE06 single point with band energies (28 atoms, 8 k-points, bands at 2 k-points): 2.1 min on 32 vCPUs (Intel Xeon).", "Our DFT code, HSE06 single point (28 atoms, 4 k-points, cell with vacuum): 2.7 min on 16 vCPUs (Intel Xeon).", "Our DFT code, HSE06 single point (56 atoms, 2 k-points, cell with vacuum): 34 min on 32 vCPUs (Intel Xeon).", "Together these used 31 vCPU-hours.", "These runs were for 4 cuts of its faces together."]}}